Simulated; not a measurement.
{"formula": "ZrPtZn2", "space_group": "F-43m", "property": "plasma frequency and Fermi velocity", "method": {"name": "r²SCAN", "program": "The DFT code and BoltzTraP2 26.3.1", "known_error": "In our tests on 28 metals, its plasma frequencies missed the measured ones by 13% in the median and were mostly too high, most of all in the magnets Fe and FeSn, at 1.7 and 2.6 times the measured."}, "notes": ["BoltzTraP2 interpolated the bands from 256 irreducible k-points. The sums over the Fermi surface are at 300 K, without spin–orbit coupling. The plasma frequency is Drude's, unscreened. All electrons are taken to have one mean free path λ, which isn't calculated. Correlations that make electrons heavier are left out."], "values": {"plasma_frequency_eV": 2.91, "rms_fermi_velocity_1e5_m_per_s": 3.5, "resistivity_times_mean_free_path_1e-16_ohm_m2": 23.9}, "structure": {"cell": {"a": 6.369}, "sites": [["Zr", "4a", 0, 0, 0], ["Pt", "4c", 0.25, 0.25, 0.25], ["Zn", "4b", 0.5, 0.5, 0.5], ["Zn", "4d", 0.75, 0.75, 0.75]], "relaxed_in": "r²SCAN", "starting_structure": "a calculated one from the Open Quantum Materials Database"}, "ground_state": {"method": "r²SCAN", "program": "dft", "energy_above_hull_meV_per_atom": 50, "magnetic_order": "none"}, "notes_on_the_results": {"notes": ["On their own k-mesh, these sums have 0.43 states per eV and atom at the Fermi level."]}, "run_times": {"this_property": ["r²SCAN single point with band energies, 5 runs (4 atoms, 9×9×9 k-mesh): from 6 s (bands at 47 k-points) to 17 s (bands at 320 k-points) on 4 vCPUs (AMD EPYC), summing to 57 s.", "BoltzTraP2, band interpolation and Boltzmann transport, 3 runs (4 atoms, 3 bands): from 8 s (256 irreducible k-points) to 9 s (120 irreducible k-points) on 4 vCPUs (AMD EPYC), summing to 26 s.", "Together these used 5.5 vCPU-minutes."]}}